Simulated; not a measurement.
{"formula": "Er2Au2Sn", "space_group": "P4_2/mnm", "property": "orbital make-up of the electronic states", "method": {"name": "r²SCAN, with Löwdin's projections of the states", "program": "our DFT code", "known_error": "In our tests on 61 crystals, our DFT code and VASP agreed within 0.05 eV on a centre and 1 point on a share nine times in ten, but another choice of orbitals often changes a share by 10 to 60% of itself, and typically moves a centre by 0.1 eV, or by 0.3 for an early metal's d and 0.7 for a metal's p."}, "notes": ["Our DFT code projects the states on free atoms' orbitals, made orthogonal by Löwdin's method, and our own script averages over energy, so counts and shares are approximate.", "A shell's centre is the mean energy of the middle 80% of its filled states, over all its element's atoms, and its marks are the means around their 10% and 90% points. Its count includes its share of the bonds, so a formally empty shell has one too.", "Energies are from the Fermi level, and states are counted down to −12 eV, or −17 for Er 5d, Sn 5s and Sn 5p. A shell may have gaps between its marks, so its centre is a mean and needn't be a level. Weight in a distant band can pull a mark far out, and the centre too.", "Densities of states are of both spins, and are converged to about 5%, except beside narrow peaks and in dips. Those at the Fermi level are averaged over about 0.1 eV, so beside a steep edge they take in its tail.", "The rest of the states lies in shells that aren't named, such as most elements' outer s, or in no orbital, as between the atoms. Most metals' empty p shells aren't projected on, so their neighbours' counts and shares take in part of that weight.", "The d shell of Er is wide enough to take in part of the neighbours' states, so its weight in the filled states and at the Fermi level can be too high.", "These states are calculated without spin–orbit coupling, which would split Au 5d and Sn 5p.", "The remaining notes are on the crystal's structure and ground state.", "Er is calculated as trivalent, with its 4f electrons held in the core, so their moment and levels are left out. Its PAW file is pslibrary's, regenerated with an added f projector that was set by agreement with VASP.", "The ground state's values with spin–orbit coupling are our DFT code's without it, plus the changes that VASP finds in r²SCAN, since our DFT code can't add it with our PAW files that hold 4f electrons in the core."], "values": {"filled_shells": {"Er 5d": {"electrons_per_atom": 2.2, "centre_eV": -2.97, "lower_mark_eV": -6.7, "upper_mark_eV": -0.4}, "Au 5d": {"electrons_per_atom": 9.5, "centre_eV": -5.42, "lower_mark_eV": -6.3, "upper_mark_eV": -4.3}, "Sn 5s": {"electrons_per_atom": 1.5, "centre_eV": -7.57, "lower_mark_eV": -9.2, "upper_mark_eV": -3.2}, "Sn 5p": {"electrons_per_atom": 3.0, "centre_eV": -2.84, "lower_mark_eV": -6.1, "upper_mark_eV": -0.7}}, "states_at_the_fermi_level_per_eV_per_atom": 0.29, "mean_states_per_eV_per_atom_in_ranges_from_the_fermi_level": {"−1.5 to 0 eV": 0.47, "−0.3 to 0 eV": 0.32, "0 to 0.3 eV": 0.39, "0 to 1.5 eV": 0.51}, "shares_at_the_fermi_level_percent": {"Er 5d": 55, "Sn 5p": 17, "Au 5d": 5, "Sn 5s": 2, "the rest": 22}, "states_at_the_fermi_level_per_eV_per_atom_of_its_element": {"Er 5d": 0.39, "Au 5d": 0.034, "Sn 5s": 0.026, "Sn 5p": 0.24}}, "structure": {"cell": {"a": 7.799, "c": 7.412}, "sites": [["Er", "4f", 0.1578, 0.1578, 0], ["Er", "4g", 0.3177, 0.6823, 0], ["Au", "8j", 0.3719, 0.3719, 0.2237], ["Sn", "4d", 0, 0.5, 0.25]], "relaxed_in": "r²SCAN", "starting_structure": "a measured one from the Crystallography Open Database"}, "ground_state": {"method": "r²SCAN", "program": "our DFT code", "energy_above_hull_meV_per_atom": 38, "magnetic_order_without_4f_moments": "none"}, "notes_on_the_results": {"notes": ["Within 1.5 eV of the Fermi level the density of states, per eV and atom and averaged over about 0.1 eV, is highest (0.86) at +1.35 eV. Within 1.5 eV of the Fermi level it is lowest (0.24) at −0.10 eV."]}, "run_times": {"this_property": ["Our DFT code, r²SCAN single point with density of states (20 atoms, 5×5×5 k-mesh, 9×9×9 k-mesh for the density of states): 56 s on 16 vCPUs (AMD EPYC)."]}}